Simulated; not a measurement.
{"formula": "GdAgSeS", "space_group": "P2_1", "property": "refractive index and optical absorption", "method": {"name": "r²SCAN by independent particles, moved to HSE06's gap, without excitons, local fields, phonons or spin–orbit coupling", "program": "dft", "known_error": "We have no test on magnets, and in our tests on 54 other crystals with direct gaps over 1.2 eV, it missed the refractive index measured below the gap by 3% on average."}, "notes": ["In a magnet one shift for all transitions is crude, and those within an ion's own shell, which colour many such crystals, are missing. r²SCAN misplaces the f levels of Gd, so the transitions from or to them are unreliable.", "The onsets share the error of HSE06's gap. In our tests on 80 compounds of Cu or Ag, HSE06 missed the measured gap by 0.35 eV on average, and was usually too narrow.", "The remaining notes are on the crystal's structure and ground state.", "The gap in r²SCAN is typically 20 to 30% too narrow, by our tests.", "r²SCAN can choose the wrong magnetic order, or give one to a crystal that really has none."], "caution": "Some of these results are doubtful; see the notes after them.", "values": {"refractive_index_at_long_wavelengths": 2.68, "electronic_permittivity": 7.2, "refractive_index_at_589_nm": 2.98, "refractive_index_at_589_nm_by_polarisation": {"nearly perpendicular to the bc plane": 2.92, "along b": 3.0, "at 6° from c": 3.0}, "birefringence_at_long_wavelengths": 0.09, "birefringence_at_589_nm": 0.085, "abbe_number": null, "onset_of_direct_absorption_at_1_per_μm_eV": 2.46, "onset_above_band_gap_eV": 0.52, "onset_of_direct_absorption_at_10_per_μm_eV": 2.88, "direct_absorption_at_589_nm_per_μm": 0.054, "efficiency_of_an_ideal_solar_cell_0.5_μm_thick_by_direct_absorption_percent": 10.7}, "structure": {"cell": {"a": 4.237, "b": 6.705, "c": 6.702, "beta": 91.21}, "sites": [["Ag", "2a", 0.0014, 0, 0.2511], ["Gd", "2a", 0.2296, 0.5073, 0.2651], ["Se", "2a", 0.2749, 0.8026, 0.9506], ["S", "2a", 0.2565, 0.2054, 0.5491]], "relaxed_in": "r²SCAN", "starting_structure": "a calculated one from the Open Quantum Materials Database"}, "ground_state": {"method": "r²SCAN", "program": "dft", "energy_above_hull_meV_per_atom": 17, "magnetic_order": "antiferromagnetic"}, "notes_on_the_results": {"notes": ["Every transition is moved up by 0.49 eV, which makes the least direct gap 1.94 eV, as in HSE06. That is also its band gap.", "The transition across r²SCAN's least direct gap is weak: its Kane energy 2|p|²/m is 0.07 eV, as a mean over polarisations. The first transition at that point whose mean Kane energy is 1 eV or more lies 0.50 eV higher.", "Direct absorption that is under 1 per μm, but can still matter in a thick piece, begins at the least direct gap of 1.94 eV.", "Some polarisation reaches 1 per μm at 2.44 eV, and at 2.53 eV all of them do, a spread of 0.09 eV. The first polarisation lies nearly perpendicular to the bc plane and the last along b, 90° apart.", "Up to 9 eV, the mean ε₂, smoothed by 0.1 eV, has peaks of 9.2 at 4.4 eV and 6.8 at 7.3 eV.", "Light of 589 nm lies above the direct gap, so the index there is the real part of a complex one, which we haven't tested and which can change fast with the wavelength. The mean index rises by 0.3649 from 656 to 486 nm, for an Abbe number of 5.4, which doesn't count, since the crystal absorbs at or near those wavelengths.", "Sunlight (AM1.5G) offers 16.0 mA/cm² above the band gap of 1.94 eV, of which a film 500 nm thick on a mirror, with no reflection at its front, absorbs 7.2. With only the radiative loss of a perfect absorber with that gap, a film's efficiency would be 10.7%."]}, "run_times": {"this_property": ["HSE06 single point with band energies (16 atoms, 3×3×3 k-mesh, bands at 7 k-points, spin-polarised): 92 s on 16 vCPUs (Intel Xeon).", "PBEsol+U single point (16 atoms, 8 k-points, spin-polarised): 8 s on 4 vCPUs (AMD EPYC).", "HSE06 single point (16 atoms, 3×3×3 k-mesh, spin-polarised): 83 s on 16 vCPUs (Intel Xeon).", "r²SCAN single point with independent-particle optics (16 atoms, 96 k-points, 24-point k-mesh for the optics, 237 bands, k·p interpolation between the k-points, spin-polarised): 3.2 min on 16 vCPUs (Intel Xeon).", "r²SCAN single point with independent-particle optics (16 atoms, 96 k-points, 1 k-point for the optics, 72 empty bands, spin-polarised): 3.1 min on 16 vCPUs (Intel Xeon).", "Together these used 2.5 vCPU-hours."]}}